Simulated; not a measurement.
{"series": "Ions by the loss of NMe2 from SiMe₃₋ₙ(NMe2)ₙ, in the gas", "what_changes": "the number of Me ligands that NMe2 replaces, n", "about": "These values are gathered from the members' own records, and the series may have further members that aren't given here. A pair of members is compared in the methods that have both. The methods disagree on it if two put it in opposite orders, each by more than any stated margin, and it's otherwise too close to tell if one is within that margin. Signs are counted likewise. A percentage is null where the mean size is within the margin. Agreement between methods doesn't show that they're right.", "quantities": [{"quantity": "the threshold at 0 K of dissociative attachment, with the electron on what is lost, in eV", "methods_and_checks": ["A threshold is the least energy that an electron has to bring for the parts at rest, with no barrier or resonance calculated, and a negative one means that the step gives out energy. Single points in PySCF, in a triple-zeta basis with diffuse functions (quadruple zeta for CCSD(T)), on ωB97X-D3(BJ) structures, with a shared spin–orbit shift and, unless the value is vertical, zero-point energy. A member may never have been made. Each ion has the lowest form that any start reached. Other isomers weren't searched for, and may lie lower. Thresholds of attachment aren't checked against measurements."], "members": [{"member": "e⁻ + SiMe2(NMe2) → SiMe2 + NMe2⁻", "ωB97M-V": 2.3, "PBE0-D3(BJ)": 2.57, "r²SCAN-D4": 2.58, "B2GP-PLYP-D3(BJ)": 2.5, "CCSD(T)": 2.4}, {"member": "e⁻ + SiMe(NMe2)2 → SiMe(NMe2) + NMe2⁻", "ωB97M-V": 1.63, "PBE0-D3(BJ)": 1.88, "r²SCAN-D4": 1.86, "B2GP-PLYP-D3(BJ)": 1.8, "CCSD(T)": 1.71}, {"member": "e⁻ + Si(NMe2)3 → Si(NMe2)2 + NMe2⁻", "ωB97M-V": 1.41, "PBE0-D3(BJ)": 1.64, "r²SCAN-D4": 1.63, "B2GP-PLYP-D3(BJ)": 1.56}], "agreement": {"margin": 0.05, "all methods": {"on_each_member's_sign": {"agree": 3, "disagree": 0}, "on_each_pair's_order": {"agree": 3, "disagree": 0}}, "PBE0-D3(BJ) against ωB97M-V": {"on_each_member's_sign": {"agree": 3, "disagree": 0}, "on_each_pair's_order": {"agree": 3, "disagree": 0}, "mean_difference": 0.25, "mean_absolute_difference_as_percent_of_the_mean_size": 14.0, "mean_absolute_difference_in_changes_between_members_as_percent_of_their_mean_size": 4.5}, "r²SCAN-D4 against ωB97M-V": {"on_each_member's_sign": {"agree": 3, "disagree": 0}, "on_each_pair's_order": {"agree": 3, "disagree": 0}, "mean_difference": 0.243, "mean_absolute_difference_as_percent_of_the_mean_size": 13.7, "mean_absolute_difference_in_changes_between_members_as_percent_of_their_mean_size": 6.7}, "B2GP-PLYP-D3(BJ) against ωB97M-V": {"on_each_member's_sign": {"agree": 3, "disagree": 0}, "on_each_pair's_order": {"agree": 3, "disagree": 0}, "mean_difference": 0.173, "mean_absolute_difference_as_percent_of_the_mean_size": 9.7, "mean_absolute_difference_in_changes_between_members_as_percent_of_their_mean_size": 5.6}, "CCSD(T) against ωB97M-V": {"on_each_member's_sign": {"agree": 2, "disagree": 0}, "on_each_pair's_order": {"agree": 1, "disagree": 0}, "mean_difference": 0.09, "mean_absolute_difference_as_percent_of_the_mean_size": 4.6, "mean_absolute_difference_in_changes_between_members_as_percent_of_their_mean_size": 3.0}}}, {"quantity": "the threshold at 0 K of dissociative ionisation, in eV", "methods_and_checks": ["A threshold is the least energy that an electron has to bring for the parts at rest, with no barrier or resonance calculated, and a negative one means that the step gives out energy. Single points in PySCF, in a triple-zeta basis with diffuse functions (quadruple zeta for CCSD(T)), on ωB97X-D3(BJ) structures, with a shared spin–orbit shift and, unless the value is vertical, zero-point energy. A member may never have been made. Each ion has the lowest form that any start reached. Other isomers weren't searched for, and may lie lower. The check that follows covers only the members that are marked as within it. On 16 measured thresholds of dissociative ionisation (of halomethanes, three hydrides and three carbonyls), ωB97M-V is off by a mean of 0.25 eV (2.1%), which passes the limit of 3% that was set beforehand, as do its trends."], "members": [{"member": "e⁻ + SiMe2(NMe2) → SiMe2⁺ + NMe2 + 2 e⁻", "ωB97M-V": 10.51, "PBE0-D3(BJ)": 10.53, "r²SCAN-D4": 10.46, "B2GP-PLYP-D3(BJ)": 10.6, "CCSD(T)": 10.76}, {"member": "e⁻ + Si(NMe2)3 → Si(NMe2)2⁺ + NMe2 + 2 e⁻", "ωB97M-V": 9.44, "PBE0-D3(BJ)": 9.38, "r²SCAN-D4": 9.26, "B2GP-PLYP-D3(BJ)": 9.4}], "agreement": {"margin": 0.05, "all methods": {"on_each_member's_sign": {"agree": 2, "disagree": 0}, "on_each_pair's_order": {"agree": 1, "disagree": 0}}, "PBE0-D3(BJ) against ωB97M-V": {"on_each_member's_sign": {"agree": 2, "disagree": 0}, "on_each_pair's_order": {"agree": 1, "disagree": 0}, "mean_difference": -0.02, "mean_absolute_difference_as_percent_of_the_mean_size": 0.4, "mean_absolute_difference_in_changes_between_members_as_percent_of_their_mean_size": 7.5}, "r²SCAN-D4 against ωB97M-V": {"on_each_member's_sign": {"agree": 2, "disagree": 0}, "on_each_pair's_order": {"agree": 1, "disagree": 0}, "mean_difference": -0.115, "mean_absolute_difference_as_percent_of_the_mean_size": 1.2, "mean_absolute_difference_in_changes_between_members_as_percent_of_their_mean_size": 12.1}, "B2GP-PLYP-D3(BJ) against ωB97M-V": {"on_each_member's_sign": {"agree": 2, "disagree": 0}, "on_each_pair's_order": {"agree": 1, "disagree": 0}, "mean_difference": 0.025, "mean_absolute_difference_as_percent_of_the_mean_size": 0.7, "mean_absolute_difference_in_changes_between_members_as_percent_of_their_mean_size": 12.1}}}]}